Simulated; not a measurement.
{"formula": "Ca2Pd5In", "space_group": "I4/mmm", "property": "relaxed structure and formation energy", "method": {"name": "r²SCAN", "program": "dft", "known_error": "On alloys and other crystals with few anions or none in our tests, it missed measured formation enthalpies by 0.05 eV per atom and volumes by 1.5% on average. Its competing phases and elements may have used any of our builds. Put on one zero, their energies agreed within 0.13 meV per atom in nine of ten, but about one magnetic run in fifty ended in another state."}, "notes": ["A learned potential took the relaxation's first steps, and DFT finished it. No distortion of lower symmetry was looked for, except any that an order of spins or orbitals brings, so the crystal may be unstable against one.", "The hull is built from a list of measured and predicted phases of these elements, in the same method. Most of those were relaxed by a learned potential and then loosely by DFT, which in a few left the potential's cell as it was.", "In our tests the cohesive energies of 22 transition metals missed by 0.4 eV per atom on average, and a compound carries its elements' errors in proportion.", "The states at the Fermi level are averaged over about 0.1 eV.", "A label such as Pd1 counts that element's sites, in the structure's order.", "The formation energy is relative to fcc Ca, fcc Pd (ferromagnetic in r²SCAN, unlike the real metal; the moments lower that metal by about 10 meV per Pd atom) and tetragonal In.", "Our list of phases has no other structure of this formula, so none was compared."], "structure": {"cell": {"a": 6.126, "c": 7.579}, "sites": [["Ca", "4c", 0, 0.5, 0], ["Pd", "2a", 0, 0, 0], ["Pd", "8f", 0.25, 0.25, 0.25], ["In", "2b", 0, 0, 0.5]], "relaxed_in": "r²SCAN", "before_relaxation": {"source": "a calculated one from the Alexandria database", "space_group": "I4/mmm", "cell": {"a": 6.182, "c": 7.653}, "sites": [["Ca", "4c", 0, 0.5, 0], ["Pd", "2a", 0, 0, 0], ["Pd", "8f", 0.25, 0.25, 0.25], ["In", "2b", 0, 0, 0.5]]}}, "values": {"formation_energy_eV_per_atom": -0.635, "energy_above_hull_meV_per_atom": 62, "cohesive_energy_eV_per_atom": 4.02, "band_gap_eV": 0.0, "states_at_fermi_level_per_eV_per_atom": 0.22, "unenhanced_sommerfeld_coefficient_mJ_per_K2_per_mol_of_atoms": 0.53, "density_g_per_cm3": 8.49, "volume_Å3_per_atom": 17.78, "magnetic_order": "none", "dimensions_of_bonding": 3, "is_polar": false, "nearest_neighbours_Å": {"Ca–Pd": 2.88, "Pd–In": 2.88, "Pd–Pd": 2.88}, "neighbours": {"Ca": "10 Pd (8 at 2.88 and 2 at 3.06 Å) and 2 In at 3.06 Å [cuboctahedron]", "Pd1": "8 Pd at 2.88 Å and 4 Ca at 3.06 Å [cuboctahedron]", "Pd2": "4 Ca at 2.88 Å, 6 Pd (2 at 2.88 and 4 at 3.06 Å) and 2 In at 2.88 Å [cuboctahedron]", "In": "8 Pd at 2.88 Å and 4 Ca at 3.06 Å [cuboctahedron]"}, "shortest_distances_of_other_pairs_Å": {"Ca–Ca": 3.79}, "lowest_mixture_of_other_formulas": [{"formula": "CaPd2", "space_group": "Fd-3m", "share_of_atoms": 0.625, "formation_energy_eV_per_atom": -0.716, "structure_is_from": "the Materials Project"}, {"formula": "CaPd3In2", "space_group": "P6mm", "share_of_atoms": 0.25, "formation_energy_eV_per_atom": -0.715, "structure_is_from": "our own calculations"}, {"formula": "Pd2In", "space_group": "Pnma", "share_of_atoms": 0.125, "formation_energy_eV_per_atom": -0.566, "structure_is_from": "the Materials Project"}], "energy_above_that_mixture_meV_per_atom": 62}, "notes_on_the_results": {"notes": ["No lower state came from starting with parallel or opposed spins."]}, "run_times": {"relaxation_and_ground_state": ["The learned potential PET-MAD, first guess at the structure, which DFT may not use (8 atoms): 12 s on 4 vCPUs (AMD EPYC).", "r²SCAN single point, 7 runs: from 7 s (8 atoms, 6×6×6 k-mesh, light settings) to 26 s (16 atoms, 108 k-points, spin-polarised, light settings) on 4 vCPUs (AMD EPYC), summing to 90 s.", "r²SCAN single point, 2 runs (16 atoms, 108 k-points, spin-polarised, light settings): 11 to 12 s each on 16 vCPUs (AMD EPYC).", "r²SCAN relaxation (8 atoms, 7×7×7 k-mesh, 4 steps): 16 s on 4 vCPUs (AMD EPYC).", "r²SCAN single point with band energies (8 atoms, 7×7×7 k-mesh, bands at 150 k-points): 23 s on 4 vCPUs (AMD EPYC).", "Together these used 16 vCPU-minutes."]}}